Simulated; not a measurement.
{"formula": "TiSnO4", "space_group": "I4_1md", "property": "point defect", "of": {"defect": "Sn on Ti's site"}, "method": {"name": "r²SCAN supercell at one k-point, searched from several starting structures in PBEsol, corrected for its size, and set against HSE06's band edges", "program": "VASP 6.6.1, with our DFT code for the band edges and the permittivity, and pydefect 0.10.1 for the correction", "known_error": "This sort of defect wasn't checked systematically, but donors' levels deeper than 0.1 eV were 0.4 eV from measured ones on average, and anion vacancies' 0.6 eV; formation energies were 0.5 eV off for Schottky and Frenkel pairs, nearly all in halides, and a like calculation of neutral oxygen vacancies was 0.8 eV off."}, "notes": ["Charges from +2 to −2 were calculated, in a supercell of 96 atoms whose images lie 11.2 Å apart. There, at one mean-value k-point, away from Γ, VASP relaxed 15 defect structures with PBEsol, and then, with r²SCAN, the best at each charge that the defect held. A relaxation stops, often at its first step in the second functional, once it is predicted to gain under 4 meV more in the first or 8 meV in the second, and that gain is counted. One that runs out of steps may have up to 50 meV left. The size correction (after Kumagai and Oba) uses a static permittivity of 26 to 137 by axis.", "O₂ is taken as no richer than at 1000 K and 1 bar, and all else is at 0 K.", "An electron that might trap itself beside it wasn't sought. Only the nearest neighbours are listed, so longer bonds may be left out. In such a compound of Ti, HSE06's gap may be too wide as well as too narrow, and the levels' depths err with it. The edges' error also passes into the formation energies of charged states, and of those with a shallow or localised carrier.", "The remaining notes are on the crystal's structure and ground state.", "The gap in r²SCAN is typically 20 to 30% too narrow, by our tests."], "caution": "Some of these results are doubtful; see the notes after them.", "structure": {"cell": {"a": 6.618, "c": 6.177}, "sites": [["Ti", "4a", 0, 0, 0], ["Sn", "4a", 0, 0, 0.4978], ["O", "8b", 0, 0.1932, 0.7589], ["O", "8b", 0, 0.1965, 0.2363]], "relaxed_in": "r²SCAN", "starting_structure": "a calculated one from the Alexandria database"}, "values": {"host_band_gap_eV": 3.44, "stable_charges": [0], "transition_levels": [], "formation_energy_with_fermi_level_at_valence_band_top_eV": {"0": -0.2}, "formation_energy_with_fermi_level_in_mid_gap_eV": -0.2, "growth_for_these_energies": {"favours_the_defect": "most", "chemical_potentials_from_elements_at_0_K_eV": {"Sn": -3.41, "Ti": -7.78}, "in_equilibrium_with": ["the phases into which the crystal would decompose, in its place", "solid SnO₂ from the Materials Project", "solid TiO₂ from the Materials Project"]}}, "ground_state": {"method": "r²SCAN", "program": "our DFT code", "energy_above_hull_meV_per_atom": 49, "magnetic_order": "none"}, "notes_on_the_results": {"notes": ["Its formation energy is below zero at every Fermi level, so either the crystal takes up this defect in bulk, or a competing phase that would limit it isn't listed.", "Aligned by the mean electrostatic potential, HSE06's valence-band top lies 0.75 eV below r²SCAN's, and its conduction-band bottom 0.50 eV above r²SCAN's, whose gap is 2.18 eV with the supercell's settings. These values leave out spin–orbit coupling, which hardly changes the ground state's gap. Unless it is said below, a deep level stays put while those edges move, so its depth changes by that edge's shift.", "At a charge of 0, it has 6 O at 2.05 Å, where Ti had 6 O at 1.95 to 2.01 Å. At a charge of +1 the defect has the localised hole. 66% of its orbital is on one O. The O's bond to Ti, of 1.98 Å, lengthens by 0.16 Å, and its 2 bonds to Sn, of 2.05 Å, lengthen by 0.07 Å.", "These energies put the crystal 49 meV per atom above its competing phases of other formulas, so it is taken as level with them, which narrows the chemical potentials' range or fixes them.", "These further numbers aren't settled. The distortion that traps the hole costs 0.86 eV, so that its light would peak at 2.43 eV.", "A hole traps itself beside it by 0.14 eV, and in the perfect crystal by 0.21 eV, so the defect hardly binds it, and the energy and levels at a charge of +1 aren't counted.", "These numbers aren't settled, and are only for information. With the Fermi level at the valence-band top, the formation energy came out at −0.33 eV at a charge of +1. A localised carrier's energy is from an orbital of the distorted cell without it, and moves with its band edge from r²SCAN to HSE06. Counted from the valence-band top, the runs put the level (+1/0) at 0.14 eV.", "The remaining notes are on the crystal's structure and ground state.", "Another structure of this formula, one from the Materials Project in space group Cmmm, lies 24 meV per atom below the crystal."]}, "run_times": {"this_property": ["Our DFT code, r²SCAN single point (12 atoms, 4×4×4 k-mesh): 8 s on 4 vCPUs (AMD EPYC).", "Our DFT code, HSE06 single point (12 atoms, 4×4×4 k-mesh): 14 s on 16 vCPUs (AMD EPYC).", "Our DFT code, r²SCAN single point with band energies (12 atoms, 5×5×5 k-mesh, bands at 4 k-points): 9 s on 4 vCPUs (AMD EPYC).", "Our DFT code, r²SCAN DFPT Γ-point phonons, permittivity and Born charges with their ground state (12 atoms, 5×5×5 k-mesh, further k-points of its own for the field's response): 26 s on 16 vCPUs (AMD EPYC).", "Our DFT code, r²SCAN DFPT Γ-point phonons with their ground state (12 atoms, 8×8×8 k-mesh): 53 s on 16 vCPUs (AMD EPYC).", "pydefect, finite-size charge corrections, 16 runs: 2 to 5 s each on 4 vCPUs (Intel Xeon), summing to 41 s.", "Its runs, timed or not, include those on the perfect crystal, and any on an element, but not those behind its hull of competing phases."]}}